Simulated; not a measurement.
{"material": "amorphous SiO₂/largely crystalline HfO₂ with an oxide layer of 75% Y and 25% P", "family": "dipole layers between amorphous silica and largely crystalline hafnia", "design": {"dopant": "P", "codopant": "Y", "share": 75}, "added_cations_1e14_per_cm2": {"P": 1.81, "Y": 5.44}, "method": "Learned potentials made this structure. NEP89 quenched the two films, and PET-MAD relaxed them, and then, with every mass set to 25 u, melted the middle of the stack at 5000 K, held it at 3200 K for 4.5 ps, cooled it to 1400 K in 9 ps and then to 100 K, and relaxed it. r²SCAN at 500 eV (PAW, Γ point, dipole correction) then relaxed it for up to 12 steps, towards 0.12 eV/Å. Atoms tagged 0 stayed where the potentials put them, and those tagged 2 moved as one body. The undoped stacks' and crystalline oxides' values were calculated beforehand in the DFT code, with the same PAW files. A threshold shift is the vacuum step of a blank, which is the same stack with a layer of HfO₂, less this stack's. In trials with P alone, no chain of bonds joined the silica to the hafnia in 3 of 16 cells. The shift of such a cell is that of two separate faces with the oxide between them, and not of a bonded gate stack.", "check_against_measurements": "This method missed its check: for six elements, differences between mean shifts were 0.32 V off, where 0.25 was allowed and predicting no change gives 0.44. That supports a large change's direction, and not its size. The other quantities are unchecked. No measured shift was compared for P. Measured with Y alone, in other stacks: −0.14 V for 0.1 nm of its oxide, and −0.22 V for 0.7 nm (Zheng et al., IEEE Transactions on Electron Devices, 2022).", "limits": "There is no silicon channel, gate metal or fixed charge, and the layer was put at the interface by hand. The potentials have no explicit long-range electrostatics. PET-MAD's energies favour large dipoles more than r²SCAN's do, so it probably exaggerates differences between layers. The slab's free faces can set its gap. The melt's height is fixed by an assumed volume for each oxide, which the added thickness mostly repeats.", "note": "This is one small glass. Its step scatters from glass to glass by 0.6 to 1.2 V, depending on the layer, so only the mean of many is a prediction. A state's shares are as the DFT code divides it among the atoms, and another division would give other shares.", "zero_of_the_shifts": "The blank only adds HfO₂ to HfO₂, which should shift nothing, yet its vacuum step lies 0.26 ± 0.05 V from that of the stack with no layer, for an unknown cause. So the zero of these shifts is unsure by about that much, and those from the blank were mostly more negative than the measured ones.", "threshold_shift_of_all_cells_V": {"mean": -0.339, "standard_error": 0.076, "cells": 128, "mean_from_the_stack_with_no_layer": -0.074}, "r2SCAN": {"vacuum_step_hafnia_less_silica_eV": -0.394, "slab_gap_eV": 4.409, "highest_filled_state_shares": {"O": 0.96, "Si": 0.0, "Hf": 0.01, "Y": 0.02, "P": 0.01}, "lowest_empty_state_shares": {"O": 0.67, "Si": 0.3, "Hf": 0.01, "Y": 0.02, "P": 0.0}, "threshold_shift_V": -1.246, "largest_force_left_eV_per_angstrom": 0.058, "dopants": {"P": {"effective_coordination_number": 3.98, "oxygen_bond_angstrom": 1.546, "share_of_its_oxygens_on_Si": 0.0, "share_of_its_oxygens_on_Hf": 0.12}, "Y": {"effective_coordination_number": 4.76, "oxygen_bond_angstrom": 2.216, "share_of_its_oxygens_on_Si": 0.24, "share_of_its_oxygens_on_Hf": 0.62}}, "Si_O_Si_bridges": 44, "oxygens_on_one_Si": 7, "O_O_bonds": 0}, "HSE06_on_that_structure": {"vacuum_step_hafnia_less_silica_eV": -0.488, "slab_gap_eV": 5.464}, "structure_from_the_learned_potentials": {"cell_angstrom": [10.5, 10.5, 30.0], "elements": "O O Si O Si O Si O O O O Si O Si O O Si O O O O O O Si O O O O Si O O O Si Si Si O O Si O O Si O Si O O Si Si O O Si O Si Si O Si Si O O O O O O O O O O O Si O O Si Si O O Hf Hf O O O Hf Hf O O O O Hf Hf O Hf O Hf Hf O O O O O O O Hf Hf O O O O O O O O O Hf Hf O O O Hf Hf O O Hf O Hf O O O O Hf O Hf Hf O Hf Hf O O O O O Hf O Hf O O O O O O Y O P O Y O Y O Y O Y O O P O Y O O O", "tags": "0000110011101101010100000011000010000101101100111010111101000110010010101112212211121221222121112122111121111221121212222122211122211222121212211111111111111111111111", "positions_angstrom": [[2.664, 7.051, 7.693], [5.564, 3.476, 8.164], [6.219, 0.589, 7.194], [2.446, 10.055, 9.104], [4.071, 4.26, 12.009], [5.96, 0.501, 10.646], [6.163, 3.412, 6.663], [1.375, 8.033, 5.66], [8.003, 9.898, 10.843], [6.629, 6.488, 10.214], [9.964, 8.364, 12.052], [8.824, 4.387, 7.482], [4.702, 5.806, 11.959], [9.004, 2.172, 12.309], [7.292, 1.156, 8.306], [0.417, 5.705, 11.543], [5.41, 6.345, 6.17], [4.063, 7.234, 9.957], [6.736, 7.254, 5.861], [0.04, 10.175, 10.212], [0.376, 8.959, 7.911], [8.032, 5.595, 8.161], [9.531, 3.603, 8.722], [0.558, 3.048, 8.744], [3.46, 4.846, 8.742], [6.916, 9.828, 6.459], [4.722, 3.502, 13.221], [8.277, 2.027, 10.757], [0.179, 8.973, 6.313], [4.008, 6.889, 5.476], [3.392, 2.081, 8.764], [5.607, 4.732, 5.846], [3.813, 8.496, 17.517], [7.649, 8.38, 6.652], [3.836, 6.4, 8.62], [9.908, 4.815, 6.341], [5.872, 1.86, 6.197], [9.614, 9.875, 11.498], [5.21, 6.528, 7.769], [1.186, 7.86, 10.162], [0.926, 4.131, 11.596], [7.77, 8.082, 8.262], [5.283, 6.954, 10.996], [9.197, 6.924, 10.065], [9.162, 8.438, 6.014], [3.307, 0.58, 8.142], [7.856, 6.779, 9.211], [10.322, 1.348, 15.316], [2.429, 4.238, 12.172], [0.934, 4.253, 6.235], [4.032, 9.602, 16.391], [4.21, 3.451, 9.028], [7.382, 0.954, 9.962], [6.545, 10.195, 13.253], [1.064, 9.258, 9.324], [6.424, 9.829, 11.737], [0.987, 2.714, 5.614], [4.52, 3.518, 10.614], [1.383, 4.032, 7.765], [1.86, 5.415, 5.602], [4.829, 0.07, 7.89], [1.127, 3.275, 10.213], [9.61, 0.635, 12.485], [2.594, 0.757, 6.687], [7.766, 3.491, 6.682], [10.242, 3.26, 12.315], [0.278, 0.039, 5.806], [2.464, 6.873, 6.073], [5.668, 8.415, 11.598], [0.528, 1.597, 7.995], [10.475, 7.152, 10.994], [1.073, 1.298, 6.466], [4.999, 3.335, 20.906], [4.947, 6.954, 20.82], [8.784, 5.257, 20.363], [2.571, 8.695, 24.103], [1.1, 8.698, 22.71], [7.258, 6.732, 16.584], [9.071, 8.706, 22.503], [2.572, 1.693, 24.103], [8.981, 8.68, 20.44], [2.285, 1.199, 15.589], [6.923, 9.969, 17.173], [1.425, 10.446, 24.524], [0.768, 9.966, 16.689], [2.572, 5.191, 24.101], [10.488, 3.444, 22.988], [4.909, 1.759, 18.65], [7.825, 5.196, 24.087], [3.87, 6.944, 24.473], [5.234, 6.945, 22.997], [3.591, 1.675, 20.362], [3.868, 10.444, 24.478], [1.04, 6.886, 17.152], [10.198, 0.074, 20.812], [5.043, 10.497, 20.765], [9.071, 1.695, 22.505], [7.769, 7.133, 20.042], [1.103, 5.194, 22.704], [5.232, 10.445, 23.0], [1.088, 3.55, 19.122], [3.805, 3.902, 16.349], [10.27, 8.61, 18.949], [2.31, 5.254, 18.799], [3.817, 8.699, 22.517], [10.258, 5.209, 19.022], [7.731, 3.426, 20.801], [7.761, 10.273, 20.164], [9.199, 6.545, 15.016], [6.347, 8.696, 22.704], [5.236, 3.444, 22.997], [2.466, 5.466, 16.548], [10.27, 3.365, 20.812], [6.349, 1.693, 22.711], [7.491, 1.863, 18.758], [10.49, 6.945, 22.986], [3.701, 8.717, 20.438], [9.122, 6.948, 24.455], [6.679, 10.443, 24.522], [7.824, 8.696, 24.089], [9.075, 5.197, 22.502], [3.678, 2.048, 16.768], [1.424, 3.445, 24.524], [9.12, 10.448, 24.466], [3.821, 1.692, 22.517], [5.006, 8.775, 18.719], [6.302, 0.141, 18.866], [2.507, 3.442, 20.587], [7.826, 1.694, 24.093], [10.486, 10.448, 22.99], [3.869, 3.441, 24.473], [3.645, 5.27, 20.396], [8.93, 1.747, 20.337], [6.349, 5.196, 22.703], [6.68, 3.449, 24.518], [1.427, 6.942, 24.518], [4.955, 4.932, 18.913], [9.12, 3.447, 24.458], [0.954, 6.927, 19.141], [3.821, 5.191, 22.517], [6.308, 3.431, 19.352], [1.103, 1.696, 22.708], [6.681, 6.947, 24.517], [2.442, 7.058, 20.56], [3.998, 6.946, 17.122], [7.931, 2.552, 13.405], [1.989, 6.255, 14.858], [6.324, 3.476, 14.511], [1.065, 9.816, 14.294], [7.89, 5.889, 15.463], [10.188, 6.92, 20.912], [5.882, 10.156, 15.366], [5.402, 1.703, 15.744], [9.689, 2.94, 16.598], [2.521, 10.449, 20.485], [0.989, 10.479, 18.86], [8.162, 4.39, 15.969], [0.539, 7.745, 15.252], [6.868, 5.648, 14.347], [2.542, 8.693, 18.551], [0.989, 0.338, 15.419], [2.384, 1.857, 18.536], [6.206, 6.668, 18.468], [1.033, 3.877, 16.984], [10.165, 1.972, 18.635], [7.53, 4.896, 18.78]]}, "structure_after_r2SCAN": {"cell_angstrom": [10.5, 10.5, 30.0], "elements": "O O Si O Si O Si O O O O Si O Si O O Si O O O O O O Si O O O O Si O O O Si Si Si O O Si O O Si O Si O O Si Si O O Si O Si Si O Si Si O O O O O O O O O O O Si O O Si Si O O Hf Hf O O O Hf Hf O O O O Hf Hf O Hf O Hf Hf O O O O O O O Hf Hf O O O O O O O O O Hf Hf O O O Hf Hf O O Hf O Hf O O O O Hf O Hf Hf O Hf Hf O O O O O Hf O Hf O O O O O O Y O P O Y O Y O Y O Y O O P O Y O O O", "tags": "0000110011101101010100000011000010000101101100111010111101000110010010101112212211121221222121112122111121111221121212222122211122211222121212211111111111111111111111", "positions_angstrom": [[2.664, 7.051, 7.693], [5.564, 3.476, 8.164], [6.219, 0.589, 7.194], [2.446, 10.055, 9.104], [4.162, 4.261, 12.02], [6.05, 0.518, 10.664], [6.163, 3.412, 6.663], [1.375, 8.033, 5.66], [8.088, 9.874, 10.713], [6.643, 6.499, 10.2], [10.015, 8.352, 12.016], [8.824, 4.387, 7.482], [4.742, 5.826, 11.948], [9.105, 2.136, 12.289], [7.292, 1.156, 8.306], [0.498, 5.677, 11.515], [5.41, 6.345, 6.17], [4.065, 7.236, 9.95], [6.736, 7.254, 5.861], [0.098, 10.18, 10.198], [0.376, 8.959, 7.911], [8.032, 5.595, 8.161], [9.531, 3.603, 8.722], [0.558, 3.048, 8.744], [3.46, 4.846, 8.742], [6.916, 9.828, 6.459], [4.937, 3.571, 13.201], [8.393, 1.996, 10.728], [0.179, 8.973, 6.313], [4.008, 6.889, 5.476], [3.392, 2.081, 8.764], [5.607, 4.732, 5.846], [4.65, 8.795, 17.312], [7.649, 8.38, 6.652], [3.836, 6.4, 8.62], [9.908, 4.815, 6.341], [5.872, 1.86, 6.197], [9.663, 9.852, 11.461], [5.21, 6.528, 7.769], [1.208, 7.83, 10.13], [1.013, 4.106, 11.594], [7.77, 8.082, 8.262], [5.298, 6.972, 10.978], [9.226, 6.889, 10.062], [9.162, 8.438, 6.014], [3.307, 0.58, 8.142], [7.878, 6.779, 9.213], [11.084, 1.63, 15.116], [2.514, 4.193, 12.186], [0.934, 4.253, 6.235], [4.848, 9.95, 16.233], [4.21, 3.451, 9.028], [7.46, 0.947, 9.948], [6.948, 10.056, 13.13], [1.084, 9.237, 9.318], [6.545, 9.784, 11.658], [0.987, 2.714, 5.614], [4.554, 3.524, 10.603], [1.383, 4.032, 7.765], [1.86, 5.415, 5.602], [4.829, 0.07, 7.89], [1.17, 3.269, 10.194], [9.683, 0.587, 12.474], [2.594, 0.757, 6.687], [7.766, 3.491, 6.682], [10.344, 3.22, 12.314], [0.278, 0.039, 5.806], [2.464, 6.873, 6.073], [5.68, 8.447, 11.532], [0.528, 1.597, 7.995], [10.512, 7.119, 10.985], [1.073, 1.298, 6.466], [5.896, 3.65, 20.676], [5.844, 7.26, 20.588], [9.677, 5.563, 20.132], [3.481, 9.006, 23.874], [2.011, 9.009, 22.48], [7.995, 6.93, 16.275], [9.982, 9.017, 22.273], [3.483, 2.004, 23.873], [9.86, 8.988, 20.22], [3.044, 1.462, 15.379], [7.766, 10.194, 17.021], [2.336, 10.757, 24.294], [1.547, 10.238, 16.478], [3.482, 5.502, 23.871], [11.399, 3.755, 22.758], [5.748, 2.067, 18.435], [8.736, 5.508, 23.858], [4.78, 7.255, 24.244], [6.145, 7.256, 22.768], [4.474, 1.98, 20.155], [4.779, 10.755, 24.249], [1.868, 7.159, 16.914], [11.09, 0.386, 20.576], [5.937, 10.801, 20.539], [9.982, 2.006, 22.276], [8.665, 7.441, 19.808], [2.014, 5.505, 22.475], [6.143, 10.756, 22.77], [1.966, 3.863, 18.918], [4.712, 4.216, 16.073], [11.143, 8.908, 18.73], [3.188, 5.56, 18.57], [4.728, 9.01, 22.288], [11.136, 5.507, 18.776], [8.619, 3.737, 20.569], [8.646, 10.586, 19.948], [9.955, 6.772, 14.736], [7.257, 9.007, 22.474], [6.146, 3.755, 22.767], [3.312, 5.774, 16.308], [11.163, 3.677, 20.586], [7.26, 2.004, 22.481], [8.347, 2.158, 18.543], [11.401, 7.256, 22.756], [4.568, 9.008, 20.225], [10.032, 7.26, 24.226], [7.589, 10.754, 24.292], [8.734, 9.008, 23.859], [9.985, 5.508, 22.273], [4.406, 2.365, 16.58], [2.335, 3.756, 24.294], [10.031, 10.759, 24.236], [4.732, 2.003, 22.287], [5.839, 9.056, 18.508], [7.157, 0.453, 18.681], [3.398, 3.756, 20.364], [8.737, 2.005, 23.864], [11.397, 10.759, 22.761], [4.78, 3.752, 24.243], [4.541, 5.581, 20.169], [9.804, 2.05, 20.113], [7.26, 5.508, 22.473], [7.59, 3.76, 24.289], [2.338, 7.254, 24.289], [5.843, 5.258, 18.677], [10.03, 3.758, 24.229], [1.833, 7.234, 18.918], [4.731, 5.502, 22.287], [7.192, 3.748, 19.122], [2.013, 2.007, 22.479], [7.591, 7.258, 24.287], [3.326, 7.351, 20.35], [4.812, 7.26, 16.858], [8.034, 2.508, 13.381], [2.772, 6.516, 14.616], [6.63, 3.836, 14.412], [1.774, 10.089, 14.076], [8.652, 6.085, 15.173], [11.084, 7.223, 20.676], [6.702, 10.499, 15.231], [6.124, 1.995, 15.643], [10.531, 3.264, 16.389], [3.412, 10.749, 20.254], [1.849, 10.774, 18.644], [8.955, 4.622, 15.704], [1.3, 7.985, 15.033], [7.633, 5.829, 14.052], [3.372, 8.962, 18.339], [1.743, 0.607, 15.21], [3.226, 2.158, 18.346], [7.106, 6.991, 18.244], [1.951, 4.132, 16.747], [11.026, 2.293, 18.413], [8.425, 5.206, 18.548]]}, "run_times": ["melt and quench of 2 cells with the learned potential PET-MAD, 64 runs (166 atoms): 2,109 to 5,119 s each on 4 vCPUs (AMD EPYC, Intel Xeon).", "r²SCAN relaxation, 128 runs (166 atoms): 110 to 1,414 s each on 16 vCPUs (AMD EPYC, Intel Xeon).", "HSE06 single point, 4 runs (166 atoms): 738 to 1,141 s each on 16 vCPUs (Intel Xeon)."]}